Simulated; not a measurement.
{"formula": "Ca3SeO6", "space_group": "R-3", "property": "effective masses", "method": {"name": "r²SCAN without spin–orbit coupling or phonons, as the bare bands' conductivity masses, averaged over each edge's carriers at 300 K", "program": "The DFT code and BoltzTraP2 26.3.1", "known_error": "We have no test on bands as narrow as its holes', whose masses depend strongly on the functional, and whose real carriers often hop as small polarons, while in our tests the electrons' masses of 12 semiconductors were 8% off HSE06's."}, "notes": ["A carrier's mass is the harmonic mean over directions.", "The distance to the next band is the least at one k-point, among the states within 0.1 eV of the edge.", "Coordinates of k are in the reciprocal axes of the conventional cell.", "The remaining notes are on the crystal's structure and ground state.", "The gap in r²SCAN is typically 20 to 30% too narrow, by our tests."], "values": {"electron_mass_mₑ": 0.79, "electron_masses_by_direction_mₑ": {"in the ab plane": 0.65, "along c": 1.4}, "electron_density_of_states_mass_mₑ": 0.79, "effective_density_of_conduction_states_at_300_K_per_cm3": 1.8e+19, "conduction_bottom_at": "Γ", "distance_to_the_next_conduction_band_eV": 0.49, "hole_mass_mₑ": 4.4, "hole_masses_by_direction_mₑ": {"in the ab plane": 3.9, "along c": 5.8}, "hole_density_of_states_mass_mₑ": 10, "effective_density_of_valence_states_at_300_K_per_cm3": 8.2e+20, "valence_top_at": "zone-boundary point k = (0.5, 0.5, 0)", "distance_to_the_next_valence_band_eV": 0.01}, "structure": {"cell": {"a": 9.181, "c": 10.778}, "sites": [["Ca", "18f", 0.0391, 0.2689, 0.2072], ["Se", "3a", 0, 0, 0], ["Se", "3b", 0, 0, 0.5], ["O", "18f", 0.026, 0.1716, 0.9016], ["O", "18f", 0.0264, 0.1768, 0.4063]], "relaxed_in": "r²SCAN", "starting_structure": "a calculated one from the Alexandria database"}, "ground_state": {"method": "r²SCAN", "program": "dft", "energy_above_hull_meV_per_atom": 28, "magnetic_order": "none"}, "notes_on_the_results": {"notes": ["The remaining notes are on the crystal's structure and ground state.", "Another structure of this formula, one built by analogy with a form of Ca₃TeO₆, in space group P2_1/c, lies 18 meV per atom below the crystal."]}, "run_times": {"this_property": ["r²SCAN single point with band energies, 5 runs (20 atoms, 54 k-points): from 8 s (bands at 46 k-points) to 23 s (bands at 320 k-points) on 16 vCPUs (AMD EPYC), summing to 80 s.", "BoltzTraP2, band interpolation and Boltzmann transport (20 atoms, 6 bands, 567 irreducible k-points): 7 s on 4 vCPUs (AMD EPYC).", "Together these used 22 vCPU-minutes."]}}